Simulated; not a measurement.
{"material": "InBi on 4H-SiC(000-1)", "family": "contacts to silicon carbide", "design": {"semiconductor": "4H-SiC", "face": "(000-1)", "contact": "InBi"}, "name": "InBi on 4H-SiC(000-1)", "semiconductor": "4H-SiC", "semiconductor_face": "(000-1)", "contact": "InBi", "contact_structure": "relaxed from COD 9008957", "contact_space_group": "P4/nmm", "spin": "none, so any magnetic order is left out", "terminating_element": null, "segregated_element": null, "method": "Periodic cells of alternating semiconductor and contact, each with two interfaces and its own orientation of the contact, which takes the strain. The learned potential PET-MAD chose each cell's endings and arrangement. Our DFT code then relaxed all but the semiconductor's middle in r²SCAN (PAW, 480 eV). A barrier joins r²SCAN's Fermi level to the bulk's HSE06 band edges through the electrostatic potential in that middle, with spin–orbit coupling in the valence edge. It is the named face's, and the interface energy is the mean of that face's and the opposite one's. The interface energy is against the bulk semiconductor and the strained contact, whose strain energy is the learned potential's, at the chemical potentials given, which are in the middle of any range that is left free, and against the pure element for any added atoms. That with no reservoir has each cell at the potentials that favour it least, of those that the two crystals allow. A relaxation has settled once its forces are under 0.12 eV/Å and the next step promises under 0.03 eV, or once they are under 0.35 eV/Å and two steps have gained under 0.03 eV.", "check_against_measurements": {"summary": "This method failed its comparison with measurements on such contacts. Against 8 published barriers of cleanly laid or reacted contacts on bare 6H-SiC, it was 0.39 eV off (root mean square), and 0.18 eV too high on average. Seven more, on oxygen-covered 3C-SiC, were 0.71 eV too low. Over all 15, the difference between two contacts was 0.51 eV off, which is worse than the 0.41 eV of predicting none, and had the right sign in only 12 of 23 pairs that differ by 0.2 eV or more. Most compounds, and interface energies, are unchecked. The calculated gaps are 0.11 to 0.14 eV under the measured ones in Hara's thesis (Kyoto University). So these values are this method's, and aren't known to be a real contact's.", "properties": {}}, "notes": ["with one cell, the barrier is that of the arrangement found, and another search could give a different one", "on this polar face the barrier is rough, as the potential's slope in the semiconductor's middle is followed in a straight line to the face", "every interface is clean and at 0 K; the search lets the outer 3 to 4 Å of each crystal mix, which for a reactive metal can take up most or all of the contact, as that may be only 11 Å thick", "the search is short and can miss the lowest arrangement, and the barriers have no image lowering or band bending", "the k-mesh is shifted to leave out the zone's centre, so states at a band's very edge aren't sampled; a negative barrier means that the Fermi level lies in the band, and its size is rough", "VASP supplied the band edges' small steps from the k-mesh to the true extrema, and the spin–orbit shift", "the search could add or remove outer atoms, so the element that meets the contact needn't be the one that usually ends this face"], "electron_barrier_eV": 2.4, "hole_barrier_eV": 0.74, "hse06_band_gap_eV": 3.14, "interface_energy_J_per_m2": 2.13, "interface_energy_with_no_reservoir_J_per_m2": 2.31, "values_are": "means over the cells", "cells_without_a_result": 0, "barrier_standard_error_eV": 0.27, "barrier_standard_error_is": "from the 0.27 eV by which such a contact's cells usually scatter", "chemical_potentials_against_the_elements_eV": {"Si": -0.36, "C": -0.36, "In": -0.03, "Bi": -0.03}, "cells": [{"contact_face": "(100)", "contact_strains_percent": [-0.3, -5.1], "area_angstrom2": 49.2, "formula": "C48Bi14In14Si51", "electron_barrier_eV": 2.4, "hole_barrier_eV": 0.74, "interface_energy_J_per_m2": 2.13, "rough_electron_barrier_at_the_opposite_face_eV": 1.25, "k_mesh": [6, 4, 1], "largest_force_eV_per_angstrom": 0.062, "relaxation_settled": true, "thickest_mixed_layer_angstrom": 0.0, "contact_atoms": 28, "contact_atoms_over_3.6_angstrom_from_the_semiconductors": 20, "structure_from_the_learned_potential": {"lattice_angstrom": [[4.614, 2.664, 0.0], [-4.614, 7.991, 0.0], [0.412, -0.128, 39.984]], "species": ["Bi", "Bi", "In", "In", "Bi", "In", "In", "Bi", "Si", "Si", "Si", "Si", "Si", "Si", "C", "C", "C", "C", "C", "C", "Si", "Si", "Si", "Si", "Si", "Si", "C", "C", "C", "C", "C", "C", "Si", "Si", "Si", "Si", "Si", "Si", "C", "C", "C", "C", "C", "C", "Si", "Si", "Si", "Si", "Si", "Si", "C", "C", "C", "C", "C", "C", "Si", "Si", "Si", "Si", "Si", "Si", "C", "C", "C", "C", "C", "C", "Si", "Si", "Si", "Si", "Si", "Si", "C", "C", "C", "C", "C", "C", "Si", "Si", "Si", "Si", "Si", "Si", "C", "C", "C", "C", "C", "C", "Si", "Si", "Si", "Si", "Si", "Si", "C", "C", "C", "C", "C", "C", "Si", "Si", "Si", "In", "In", "Bi", "Bi", "In", "In", "Bi", "Bi", "In", "In", "Bi", "Bi", "Bi", "Bi", "In", "In", "In", "In", "Bi", "Bi"], "cartesian_positions_angstrom": [[2.981, 5.271, -16.409], [0.696, 9.272, -15.995], [1.25, 1.626, -15.848], [-1.043, 5.6, -15.836], [-1.536, 2.662, -13.114], [-0.036, 5.503, -13.102], [1.668, 2.54, -13.107], [-3.051, 7.128, -12.668], [-1.524, 2.675, -10.426], [1.552, 2.65, -10.414], [-0.007, 5.352, -10.413], [-3.072, 5.384, -10.398], [-4.566, 7.969, -10.396], [-1.589, 7.964, -10.362], [3.098, 3.549, -9.814], [1.544, 6.241, -9.815], [0.014, 3.562, -9.794], [-0.03, 8.864, -9.759], [1.533, 0.9, -9.711], [-1.532, 6.21, -9.71], [3.086, 3.552, -7.895], [1.541, 6.228, -7.895], [0.003, 3.556, -7.892], [-0.013, 8.875, -7.859], [1.534, 0.894, -7.842], [-1.536, 6.212, -7.842], [1.544, 4.445, -7.284], [-1.536, 4.434, -7.256], [-0.005, 1.785, -7.257], [3.074, 1.783, -7.248], [0.004, 7.103, -7.248], [-3.084, 7.101, -7.248], [-1.538, 9.772, -5.348], [-0.003, 1.781, -5.354], [0.004, 7.104, -5.348], [-3.078, 7.103, -5.347], [1.54, 4.442, -5.366], [-1.537, 4.437, -5.354], [-0.002, 8.88, -4.721], [1.536, 0.89, -4.726], [1.539, 6.214, -4.726], [-1.537, 6.215, -4.726], [3.075, 3.556, -4.726], [0.003, 3.555, -4.728], [0.0, 8.879, -2.832], [1.538, 0.888, -2.832], [1.538, 6.215, -2.832], [-1.538, 6.215, -2.832], [3.076, 3.552, -2.832], [0.0, 3.552, -2.832], [-3.076, 5.327, -2.209], [-1.538, 7.991, -2.209], [-1.538, 2.664, -2.209], [0.0, 5.327, -2.209], [0.0, 0.0, -2.209], [1.538, 2.664, -2.209], [-3.076, 5.327, -0.315], [-1.538, 7.991, -0.315], [-1.538, 2.664, -0.315], [0.0, 5.327, -0.315], [0.0, 0.0, -0.315], [1.538, 2.664, -0.315], [0.0, 8.879, 0.315], [1.538, 0.888, 0.315], [1.538, 6.215, 0.315], [-1.538, 6.215, 0.315], [3.076, 3.552, 0.315], [0.0, 3.552, 0.315], [0.0, 8.879, 2.203], [1.538, 0.888, 2.203], [1.538, 6.215, 2.203], [-1.538, 6.215, 2.203], [3.076, 3.552, 2.203], [0.0, 3.552, 2.203], [-1.538, 9.767, 2.826], [0.0, 1.776, 2.826], [0.0, 7.103, 2.826], [-3.076, 7.103, 2.826], [1.538, 4.44, 2.826], [-1.538, 4.44, 2.826], [-1.53, 9.764, 4.735], [0.0, 1.767, 4.718], [0.001, 7.117, 4.733], [-3.08, 7.091, 4.733], [1.541, 4.45, 4.73], [-1.545, 4.434, 4.716], [-0.003, 8.886, 5.396], [1.536, 0.882, 5.342], [1.53, 6.226, 5.369], [-1.527, 6.203, 5.32], [3.076, 3.552, 5.358], [0.001, 3.546, 5.326], [-0.018, 3.523, 7.203], [-3.036, 8.847, 7.234], [3.075, 3.58, 7.264], [1.544, 6.258, 7.301], [-1.539, 6.196, 7.207], [-0.002, 8.855, 7.373], [3.061, 5.333, 7.829], [1.551, 2.651, 7.823], [-3.042, 5.367, 7.887], [-1.544, 7.937, 7.836], [-0.009, 0.037, 7.91], [0.005, 5.288, 7.86], [1.212, 2.658, 9.666], [0.278, 0.428, 9.74], [0.049, 4.85, 9.703], [2.81, 5.658, 10.108], [-2.277, 6.86, 9.833], [3.01, 3.007, 11.631], [0.271, 6.924, 11.445], [-0.626, 5.56, 13.909], [1.628, 1.513, 14.115], [3.451, 5.34, 14.22], [1.154, 9.227, 14.197], [-1.848, 7.42, 16.579], [0.474, 3.495, 16.6], [3.379, 2.447, 16.517], [1.083, 6.489, 16.39], [-3.522, 6.491, 19.012], [-1.189, 2.538, 18.961], [1.724, 1.522, 19.047], [-0.546, 5.578, 19.027], [-1.978, 7.386, 21.558], [0.497, 3.5, 21.389], [3.364, 2.413, 21.624], [0.994, 6.53, 21.649]]}, "structure_relaxed_in_r2scan": {"lattice_angstrom": [[4.614, 2.664, 0.0], [-4.614, 7.991, 0.0], [0.434, -0.085, 40.092]], "species": ["Bi", "Bi", "In", "In", "Bi", "In", "In", "Bi", "Si", "Si", "Si", "Si", "Si", "Si", "C", "C", "C", "C", "C", "C", "Si", "Si", "Si", "Si", "Si", "Si", "C", "C", "C", "C", "C", "C", "Si", "Si", "Si", "Si", "Si", "Si", "C", "C", "C", "C", "C", "C", "Si", "Si", "Si", "Si", "Si", "Si", "C", "C", "C", "C", "C", "C", "Si", "Si", "Si", "Si", "Si", "Si", "C", "C", "C", "C", "C", "C", "Si", "Si", "Si", "Si", "Si", "Si", "C", "C", "C", "C", "C", "C", "Si", "Si", "Si", "Si", "Si", "Si", "C", "C", "C", "C", "C", "C", "Si", "Si", "Si", "Si", "Si", "Si", "C", "C", "C", "C", "C", "C", "Si", "Si", "Si", "In", "In", "Bi", "Bi", "In", "In", "Bi", "Bi", "In", "In", "Bi", "Bi", "Bi", "Bi", "In", "In", "In", "In", "Bi", "Bi"], "cartesian_positions_angstrom": [[2.93, 5.239, -16.437], [0.655, 9.27, -15.99], [1.245, 1.619, -15.865], [-1.066, 5.579, -15.851], [-1.573, 2.641, -13.116], [-0.068, 5.513, -13.1], [1.664, 2.509, -13.104], [-3.014, 7.136, -12.646], [-1.521, 2.674, -10.425], [1.56, 2.642, -10.425], [-0.008, 5.355, -10.424], [-3.068, 5.385, -10.389], [-4.561, 7.968, -10.389], [-1.584, 7.964, -10.344], [3.104, 3.547, -9.82], [1.547, 6.242, -9.82], [0.02, 3.562, -9.81], [-0.03, 8.861, -9.763], [1.537, 0.9, -9.71], [-1.527, 6.208, -9.708], [3.088, 3.55, -7.896], [1.542, 6.226, -7.896], [0.005, 3.554, -7.899], [-0.015, 8.871, -7.856], [1.536, 0.896, -7.84], [-1.532, 6.209, -7.839], [1.544, 4.443, -7.285], [-1.533, 4.431, -7.254], [-0.004, 1.783, -7.255], [3.077, 1.784, -7.24], [0.008, 7.1, -7.241], [-3.082, 7.1, -7.246], [-1.538, 9.772, -5.345], [-0.003, 1.78, -5.355], [0.004, 7.102, -5.346], [-3.079, 7.101, -5.348], [1.541, 4.441, -5.367], [-1.536, 4.435, -5.355], [-0.001, 8.878, -4.723], [1.536, 0.888, -4.728], [1.541, 6.212, -4.727], [-1.538, 6.213, -4.728], [3.076, 3.556, -4.727], [0.004, 3.554, -4.731], [0.0, 8.879, -2.832], [1.538, 0.888, -2.832], [1.538, 6.215, -2.832], [-1.538, 6.215, -2.832], [3.076, 3.552, -2.832], [0.0, 3.552, -2.832], [-3.076, 5.327, -2.209], [-1.538, 7.991, -2.209], [-1.538, 2.664, -2.209], [0.0, 5.327, -2.209], [0.0, 0.0, -2.209], [1.538, 2.664, -2.209], [-3.076, 5.327, -0.315], [-1.538, 7.991, -0.315], [-1.538, 2.664, -0.315], [0.0, 5.327, -0.315], [0.0, 0.0, -0.315], [1.538, 2.664, -0.315], [0.0, 8.879, 0.315], [1.538, 0.888, 0.315], [1.538, 6.215, 0.315], [-1.538, 6.215, 0.315], [3.076, 3.552, 0.315], [0.0, 3.552, 0.315], [0.0, 8.879, 2.203], [1.538, 0.888, 2.203], [1.538, 6.215, 2.203], [-1.538, 6.215, 2.203], [3.076, 3.552, 2.203], [0.0, 3.552, 2.203], [-1.538, 9.767, 2.826], [0.0, 1.776, 2.826], [0.0, 7.103, 2.826], [-3.076, 7.103, 2.826], [1.538, 4.44, 2.826], [-1.538, 4.44, 2.826], [-1.531, 9.763, 4.735], [-0.002, 1.766, 4.717], [0.004, 7.116, 4.73], [-3.079, 7.092, 4.729], [1.539, 4.45, 4.73], [-1.544, 4.435, 4.713], [-0.001, 8.886, 5.389], [1.535, 0.883, 5.338], [1.532, 6.227, 5.371], [-1.524, 6.202, 5.316], [3.074, 3.553, 5.358], [-0.002, 3.544, 5.326], [-0.009, 3.53, 7.194], [-3.038, 8.842, 7.221], [3.074, 3.574, 7.258], [1.544, 6.26, 7.294], [-1.536, 6.2, 7.19], [-0.002, 8.857, 7.345], [3.065, 5.339, 7.832], [1.55, 2.649, 7.82], [-3.04, 5.37, 7.885], [-1.54, 7.939, 7.83], [-0.01, 0.033, 7.898], [0.009, 5.291, 7.855], [1.223, 2.614, 9.655], [0.269, 0.398, 9.73], [0.028, 4.857, 9.692], [2.814, 5.622, 10.095], [-2.276, 6.854, 9.776], [3.009, 3.002, 11.592], [0.296, 6.955, 11.413], [-0.547, 5.582, 13.885], [1.61, 1.525, 14.164], [3.481, 5.4, 14.206], [1.234, 9.236, 14.158], [-1.842, 7.433, 16.583], [0.453, 3.528, 16.632], [3.339, 2.482, 16.594], [1.096, 6.531, 16.429], [-3.495, 6.527, 19.03], [-1.187, 2.55, 19.024], [1.706, 1.524, 19.069], [-0.559, 5.581, 19.03], [-1.997, 7.362, 21.62], [0.481, 3.479, 21.443], [3.348, 2.373, 21.665], [0.983, 6.473, 21.684]]}}], "notes_on_the_results": {"notes": ["the search could add or remove atoms at the chemical potentials given, as if from a reservoir, and the interface energy includes what that gained; had the two crystals been their only source, with pure elements left over, the same cells would give 2.31 J/m², or less if those elements reacted in turn"]}, "run_times": ["structure search with the learned potential PET-MAD (127 atoms): 757 s on 16 vCPUs (AMD EPYC).", "r²SCAN relaxation in our DFT code (127 atoms): 120 s on 16 vCPUs (AMD EPYC).", "r²SCAN single point in our DFT code (127 atoms): 277 s on 16 vCPUs (AMD EPYC)."]}